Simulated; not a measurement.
{"formula": "Fe5Ni4", "space_group": "I4/mmm", "property": "optical response and colour of a metal", "method": {"name": "r²SCAN", "program": "dft", "known_error": "In our tests on 21 metals, its reflectance near 633 nm missed the measured one by 4 percentage points in the median, but by 19 to 28 in copper, TiN and AuAl₂, and in an earlier test by 38 in VN."}, "notes": ["The spectrum is that of independent particles, without local fields or spin–orbit coupling. The free electrons' damping isn't calculated, but taken as 0.1 eV. The transitions between bands are smeared by 0.1 eV, and their lifetimes, which would smooth peaks and dips, are left out.", "A reflectance is a flat surface's at normal incidence, and the colour is that of its mirror reflection in daylight. They and ε are means over polarisations. The film is free-standing and has that mean ε, and the sunlight is AM1.5G. The sphere is far smaller than the wavelength, and a value for a range is a mean over photon energy.", "These are the figures of the magnetic order that is given, and can change much with that order. The plasma energy and colour can be far off if the moments are false.", "The lowest plasmon is taken as the first energy at which ε₁ rises through zero with an ε₂ under 2, or under 5 if that zero is sharp. The strongest peak of energy loss can lie far higher. Over 8 eV ε₁ often grazes zero, so the plasmon can be many eV wide, and another zero could have counted. Its energy hasn't been tested against measurement.", "The remaining notes are on the crystal's structure and ground state.", "r²SCAN puts the magnetic metals Cr, Fe and Co too low in energy beside many of their compounds, so one that has been made can seem unstable, most of all where that element is among its competing phases.", "r²SCAN can give a metal moments that are too large, or that the real one lacks, and can choose the wrong order."], "structure": {"cell": {"a": 7.707, "c": 3.428}, "sites": [["Fe", "2a", 0, 0, 0], ["Fe", "8h", 0.3308, 0.3308, 0], ["Ni", "8i", 0.3374, 0, 0]], "relaxed_in": "r²SCAN", "starting_structure": "a calculated one from the Alexandria database"}, "values": {"unscreened_plasma_energy_of_free_electrons_eV": 6.51, "least_unscreened_plasma_energy_over_polarisations_eV": 6.23, "polarisation_of_plasmon_and_onset": "along c", "lowest_plasmon_eV": 12.34, "interband_onset_eV": null, "reflectance_percent": {"450 nm": 58, "550 nm": 61, "633 nm": 63, "650 nm": 63}, "permittivity_at_633_nm": {"ε1": -7.8, "ε2": 22}, "interband_ε2": {"0.5 eV": 46, "0.75 eV": 31, "1 eV": 30, "1.25 eV": 30, "1.5 eV": 27, "2 eV": 21, "3 eV": 14, "5 eV": 5.5}, "plasmonic_quality_−ε1/ε2_at_633_nm": 0.36, "colour_CIELAB": {"L*": 83, "a*": 0, "b*": 3, "C*": 3}, "sunlight_absorbed_by_an_opaque_piece_percent": 32, "daylight_through_a_10_nm_film_percent": 21, "width_of_hyperbolic_range_eV": 0.0, "absorption_of_a_small_sphere_in_water_um2_per_um3": {"400 to 700 nm": 15, "700 to 1350 nm": 4.4}, "mean_interband_ε2_from_800_to_2500_nm": 31}, "ground_state": {"method": "r²SCAN", "program": "dft", "energy_above_hull_meV_per_atom": 68, "magnetic_order": "ferromagnetic"}, "notes_on_the_results": {"notes": ["The free electrons' plasma energy is 6.51 eV (6.2 across c and 7.1 along c). The plasmon is given for light polarised along c, where the crystal conducts best. With the transitions between bands, the lowest plasmon lies at 12.34 eV, where that polarisation's ε₁ rises through zero and ε₂, with the free electrons' part, is 1.6.", "Up to 8 eV, the mean ε₂ of the transitions between bands has a local peak of 4.9 at 7.6 eV. For light polarised along c, the ε₂ of the transitions between bands is already over 1 at 0.3 eV, the lowest energy that is looked at, so no onset is given. A clear window, in which it stays under 1 just above the plasmon, is looked for only where the plasmon lies under 5 eV.", "The absorption of a small sphere of it in water has no strong, clear peak between 0.5 and 5 eV, but rises to 97 μm² per μm³ by 5 eV. The sphere's plasmon needs ε₁ near −3.5 and a small ε₂.", "From 7.28 eV to 7.45 eV, ε₁ is negative for one polarisation and positive for another. But to count as hyperbolic it has to be larger in size than ε₂ in both, and no such range is 0.05 eV wide. Within that stretch it comes nearest at 7.36 eV, where ε is 0.18 + 4.0i across c and −0.20 + 3.6i along c.", "The remaining notes are on the crystal's structure and ground state.", "Another structure of this formula, one from Alexandria in space group I4/mmm too but with its atoms arranged differently, lies 25 meV per atom below the crystal."]}, "run_times": {"this_property": ["r²SCAN single point with independent-particle optics (9 atoms, 1,029 k-points, 165 bands, k·p interpolation between the k-points, spin-polarised): 5.7 min on 4 vCPUs (AMD EPYC)."]}}